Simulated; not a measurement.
{"formula": "CsZnH3", "space_group": "P2_1/c", "property": "lattice thermal conductivity", "of": {"temperature_K": 300}, "method": {"name": "the phonons' Boltzmann equation with three-phonon, four-phonon and isotope scattering, and wave-like tunnelling between branches, on forces from r²SCAN", "program": "The DFT code, phono3py 4.13 and FourPhonon 1.3, with our own scripts for the force constants", "known_error": "In our tests near 300 K, some in PBEsol, crystals that were too anharmonic for this method or had imaginary modes came out at 0.3 to 4 times the measured value."}, "notes": ["The crystal is taken as perfectly ordered, and any mixing of its elements on one kind of site, as in a solid solution, would usually lower the conductivity, and greatly if their masses differ widely.", "Wavevectors q are in the reciprocal axes of the conventional cell.", "The remaining notes are on the crystal's structure and ground state.", "The gap in r²SCAN is typically 20 to 30% too narrow, by our tests."], "caution": "Some of these results are doubtful; see the notes after them.", "structure": {"cell": {"a": 6.742, "b": 5.517, "c": 12.015, "beta": 116.36}, "sites": [["Cs", "4e", 0.2255, 0.2459, 0.181], ["Zn", "4e", 0.3703, 0.6774, 0.968], ["H", "4e", 0.2746, 0.7348, 0.5614], ["H", "4e", 0.2759, 0.7302, 0.3277], ["H", "4e", 0.346, 0.1456, 0.461]], "relaxed_in": "r²SCAN", "starting_structure": "a calculated one from the Alexandria database"}, "values": {"conductivity_W_per_m_K": null}, "ground_state": {"method": "r²SCAN", "program": "dft", "energy_above_hull_meV_per_atom": 0, "magnetic_order": "none"}, "notes_on_the_results": {"notes": ["The conductivity isn't settled, since the calculation gives its phonons a mean width of 10.4% of their frequencies, which is too wide for the method, whose limit is 8%. That width may be the method's error, since the crystal has stiff bonds, with phonons up to 1692 cm⁻¹, and where such bonds swing, as in a molecular ion, this method can overstate four-phonon scattering. Without four-phonon scattering, whose calculated rates are unsure once they are so high, the mean width would be 3.8%. The fitted force constants give no imaginary phonon.", "The solution itself came to 0.70 W/(m K), as a mean over directions. That and the figures below may be far off, and count as no values. In our tests, crystals that were too anharmonic mostly came out at 0.4 to 0.9 times their measured conductivities, but CuI at 4 times. The force constants were fitted to the forces in 70 randomly displaced supercells, with Born charges found by perturbation theory with r²SCAN.", "By direction, the solution came to 0.60 W/(m K) along a, 0.62 along b and 0.98 along c, and its principal values are 0.51, 0.62 and 0.98. The lowest lies along the normal to b and c.", "The heat capacity is 1.26 MJ/(m³ K). In displacements as large as classical thermal motion's, the cubic forces are 29% of the harmonic ones. The strongest bonds set that figure, which says little of a loosely held atom. Over all the modes, most of which carry little heat, the phonons' widths are on average 10.4% of their frequencies, and would be 3.8% without four-phonon scattering. Four-phonon collisions make 15% of the scattering of those that carry the heat.", "Half of the heat is carried by phonons below 24 cm⁻¹, and nine tenths below 61, in a spectrum that reaches 1692 and whose widest gap runs from 765 to 993. Half is carried by free paths of over 11 nm, in modes that hold 1.1% of the heat capacity. Half is carried by phonons that are faster than 1.4 km/s, and half by those that live longer than 7.6 ps. These medians follow whichever modes still carry the heat, so more scattering can raise them.", "By frequency, in steps of 50 cm⁻¹ from zero, the shares of the heat are 86, 8, 0, 0, 0, 0, 0, 0 and 0%, with 5% above 450. By branch, counted from the lowest at each wavevector, the first 6 carry 25, 20, 25, 3, 7 and 3%, and the other 54 together 17%.", "These are the 8 modes with the largest shares of the heat on this mesh of 315 wavevectors, each with its number of equivalent wavevectors, its frequency, speed and lifetime, and their joint share: branch 3 at q = (0, 0, 1/5), ×2, 18 cm⁻¹, 2.9 km/s, 33 ps, 6.5%; branch 3 at q = (1/7, 0, −1/5), ×2, 19 cm⁻¹, 2.7 km/s, 18 ps, 3.6%; branch 3 at q = (1/7, 1/9, −1/5), ×4, 24 cm⁻¹, 2.5 km/s, 8.8 ps, 2.4%; branch 3 at q = (0, 1/9, 1/5), ×4, 24 cm⁻¹, 2.5 km/s, 7.6 ps, 2.1%; branch 3 at q = (1/7, 1/9, 0), ×4, 21 cm⁻¹, 2.0 km/s, 12 ps, 2.1%; branch 1 at q = (0, 1/9, 0), ×2, 6 cm⁻¹, 1.0 km/s, 72 ps, 1.9%; branch 2 at q = (0, 1/9, 1/5), ×4, 14 cm⁻¹, 1.5 km/s, 19 ps, 1.8%; branch 1 at q = (0, 0, 1/5), ×2, 8 cm⁻¹, 1.5 km/s, 35 ps, 1.7%. The modes nearest Γ also stand for the longer waves that the mesh misses, so their shares, and those of the lowest frequencies, depend on the mesh.", "It would be 19% higher without four-phonon scattering, the same with one isotope of each element, and the same by relaxation times, which treat every collision as resisting the flow. Tunnelling between modes gives 33% of it, or 0.23 W/(m K), which is left out of the shares of the heat above. Our own correction for the longest sound waves, which phono3py's mesh samples poorly, gives 10% of the conductivity. In grains of 100 nm, whose walls scatter every phonon, it is 0.62 W/(m K), or 89% as much. That includes 0.23 W/(m K) of tunnelling, which was calculated again with the walls' scattering added to the modes' widths. Of the heat in those grains, tunnelling aside, half is carried below 25 cm⁻¹ and nine tenths below 66, and the lowest three branches carry 66%. With tunnelling, the conductivity within such a grain is 0.54 W/(m K) along a, 0.56 along b and 0.84 along c. Tunnelling isn't calculated again for the mean values without four-phonon scattering and with one isotope of each element, but is held at 0.23 W/(m K).", "By the fitted force constants, the lowest optical mode at Γ is 33 cm⁻¹, with 80% of its kinetic energy on Cs and 19% on Zn; and the lowest mode of the waves that double the cell, at q = (1/2, 0, 0), is 14 cm⁻¹, moving the atoms mostly along b, with 60% of its kinetic energy on Cs and 39% on Zn. Under 40 cm⁻¹ the fit can be off by tens of cm⁻¹, and can hide a weak instability. A mode can be low because its atoms are heavy, so these shares needn't show which atom is held most loosely.", "At 300 K its phonons are strongly damped. Heat then also shifts their frequencies, which is left out, and can change the value by a third or more. The widths and the four-phonon share may be too high, and the conductivity too low, since the crystal has stiff bonds, with phonons up to 1692 cm⁻¹, and where such bonds swing, as in a molecular ion, this method can overstate four-phonon scattering. Hydrogen's zero-point motion is large, and its effect on the force constants is left out. In our test, r²SCAN gave LiH 1.5 times its measured conductivity, and NaH 3 times a pressed pellet's.", "In its harmonic spectrum, by frozen waves, a mode at Γ or on the zone's boundary is too soft, beside the calculation's noise, to be sure of its frequency or that it's real."]}, "run_times": {"this_property": ["Drawing of randomly displaced supercells: 2 s on 4 vCPUs (Intel Xeon).", "r²SCAN single point, 74 runs: from 6 s (80 atoms, 4 k-points) to 53 s (100 atoms, 12 k-points) on 16 vCPUs, summing to 14 min.", "r²SCAN DFPT permittivity and Born charges with their ground state (20 atoms, 24 k-points, further k-points of its own for the field's response): 16 s on 16 vCPUs (Intel Xeon).", "phono3py and FourPhonon, phonon Boltzmann transport with three-phonon scattering and randomly sampled four-phonon processes, after a fit of force constants to given forces (20 atoms, 315 three-phonon q-points): 5.2 min on 16 vCPUs (Intel Xeon).", "Together these used 5.1 vCPU-hours."]}}